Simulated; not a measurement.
{"formula": "Ta6Cr5Mn", "space_group": "Immm", "property": "orbital make-up of the electronic states", "method": {"name": "r²SCAN, with Löwdin's projections of the states", "program": "our DFT code", "known_error": "In our tests on 61 crystals, our DFT code and VASP agreed within 0.05 eV on a centre and 1 point on a share nine times in ten, but another choice of orbitals often changes a share by 10 to 60% of itself, and typically moves a centre by 0.1 eV, or by 0.3 for an early metal's d and 0.7 for a metal's p."}, "notes": ["Our DFT code projects the states on free atoms' orbitals, made orthogonal by Löwdin's method, and our own script averages over energy, so counts and shares are approximate.", "A shell's centre is the mean energy of the middle 80% of its filled states, over all its element's atoms, and its marks are the means around their 10% and 90% points. Its count includes its share of the bonds, so a formally empty shell has one too.", "Energies are from the Fermi level, and states are counted down to −12 eV, or −17 for Ta 5d and Cr 3d. A shell may have gaps between its marks, so its centre is a mean and needn't be a level. Weight in a distant band can pull a mark far out, and the centre too.", "Densities of states are of both spins, and are converged to about 5%, except beside narrow peaks and in dips. Those at the Fermi level are averaged over about 0.1 eV, so beside a steep edge they take in its tail.", "The rest of the states lies in shells that aren't named, such as most elements' outer s, or in no orbital, as between the atoms. Most metals' empty p shells aren't projected on, so their neighbours' counts and shares take in part of that weight.", "These states are calculated without spin–orbit coupling, which would split Ta 5d.", "The remaining notes are on the crystal's structure and ground state.", "r²SCAN puts the magnetic metals Cr, Fe and Co too low in energy beside many of their compounds, so one that has been made can seem unstable, most of all where that element is among its competing phases.", "r²SCAN can give a metal moments that are too large, or that the real one lacks, and can choose the wrong order."], "structure": {"cell": {"a": 4.37, "b": 6.176, "c": 13.101}, "sites": [["Ta", "4g", 0, 0.2524, 0], ["Ta", "8l", 0, 0.2489, 0.3342], ["Cr", "2b", 0, 0.5, 0.5], ["Cr", "4i", 0, 0, 0.1659], ["Cr", "4j", 0.5, 0, 0.3323], ["Mn", "2c", 0.5, 0.5, 0]], "relaxed_in": "r²SCAN", "starting_structure": "a calculated one from the Alexandria database"}, "values": {"filled_shells": {"Ta 5d": {"electrons_per_atom": 4.0, "centre_eV": -2.26, "lower_mark_eV": -4.1, "upper_mark_eV": -0.7}, "Cr 3d": {"electrons_per_atom": 5.2, "centre_eV": -1.59, "lower_mark_eV": -3.5, "upper_mark_eV": -0.4}, "Mn 3d": {"electrons_per_atom": 5.9, "centre_eV": -1.67, "lower_mark_eV": -3.3, "upper_mark_eV": -0.6}}, "states_at_the_fermi_level_per_eV_per_atom": 0.74, "mean_states_per_eV_per_atom_in_ranges_from_the_fermi_level": {"−1.5 to 0 eV": 1.45, "−0.3 to 0 eV": 0.94, "0 to 0.3 eV": 0.62, "0 to 1.5 eV": 0.5}, "shares_at_the_fermi_level_percent": {"Cr 3d": 50, "Ta 5d": 28, "Mn 3d": 6, "the rest": 16}, "states_at_the_fermi_level_per_eV_per_atom_of_its_element": {"Ta 5d": 0.42, "Cr 3d": 0.89, "Mn 3d": 0.53}}, "ground_state": {"method": "r²SCAN", "program": "our DFT code", "energy_above_hull_meV_per_atom": 74, "magnetic_order": "ferromagnetic"}, "notes_on_the_results": {"notes": ["Within 1.5 eV of the Fermi level the density of states, per eV and atom and averaged over about 0.1 eV, is highest (1.91) at −1.10 eV. It stays above half of that from −2.38 to −0.18 eV, which reaches beyond those 1.5 eV. Within 1.5 eV of the Fermi level it is lowest (0.33) at +0.70 eV."]}, "run_times": {"this_property": ["Our DFT code, r²SCAN single point with density of states (12 atoms, 9×9×9 k-mesh, 16×16×16 k-mesh for the density of states, spin-polarised): 3.1 min on 16 vCPUs (AMD EPYC)."]}}